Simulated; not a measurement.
{"formula": "Ti2Ni9Pt", "space_group": "P4/mmm", "property": "plasma frequency and Fermi velocity", "method": {"name": "r²SCAN", "program": "The DFT code and BoltzTraP2 26.3.1", "known_error": "In our tests on 28 metals, its plasma frequencies missed the measured ones by 13% in the median and were mostly too high, most of all in the magnets Fe and FeSn, at 1.7 and 2.6 times the measured."}, "notes": ["BoltzTraP2 interpolated the bands from 2356 irreducible k-points. The sums over the Fermi surface are at 300 K, without spin–orbit coupling. The plasma frequency is Drude's, unscreened. All electrons are taken to have one mean free path λ, which isn't calculated. Correlations that make electrons heavier are left out.", "These are the figures of the magnetic order that is given, and can change much with that order."], "caution": "The crystal's structure or ground state is in some doubt; see the notes after the results.", "values": {"plasma_frequency_eV": 3.38, "rms_fermi_velocity_1e5_m_per_s": 2.47, "resistivity_times_mean_free_path_1e-16_ohm_m2": 13.4, "lowest_plasma_frequency_eV": 1.81, "highest_plasma_frequency_eV": 3.94, "resistivity_times_mean_free_path_along_best_axis_1e-16_ohm_m2": 10.1, "resistivity_times_mean_free_path_along_worst_axis_1e-16_ohm_m2": 36.8, "spin_polarisation_of_current_percent": 14}, "structure": {"cell": {"a": 3.581, "c": 10.793}, "sites": [["Ti", "2g", 0, 0, 0.3334], ["Ni", "1c", 0.5, 0.5, 0], ["Ni", "2e", 0, 0.5, 0.5], ["Ni", "2h", 0.5, 0.5, 0.3362], ["Ni", "4i", 0, 0.5, 0.1723], ["Pt", "1a", 0, 0, 0]], "relaxed_in": "r²SCAN", "starting_structure": "a calculated one from the Alexandria database"}, "ground_state": {"method": "r²SCAN", "program": "dft", "energy_above_hull_meV_per_atom": 82, "magnetic_order": "ferromagnetic", "kind_of_order_is_decided_in_this_method": false}, "notes_on_the_results": {"notes": ["The plasma frequency is 3.94 eV in the ab plane and 1.81 along c, with a root mean square of 3.38.", "The resistivity times λ is 10.1 × 10⁻¹⁶ Ω m² in the ab plane and 36.8 along c, with a harmonic mean of 13.4.", "The mean plasma frequency is 2.55 eV for the majority spin and 2.22 eV for the minority spin, which add in squares. In these sums the two spins have 0.16 and 0.67 states per eV and atom, with root-mean-square velocities of 4.23 and 1.81 × 10⁵ m/s. With one relaxation time, the current's spin polarisation is 14%, in favour of the majority spin.", "The remaining notes are on the crystal's structure and ground state.", "The magnetic order is undecided, since the lowest states are too close to rank with confidence. DFT often gives a metal weak moments that the real one lacks, so this one's may not be real."]}, "run_times": {"this_property": ["r²SCAN single point with band energies, 17 runs (12 atoms, 784 k-points, spin-polarised): from 12 s (bands at 60 k-points) to 59 s (bands at 336 k-points) on 16 vCPUs, summing to 11 min.", "BoltzTraP2, band interpolation and Boltzmann transport, 5 runs (12 atoms, 23 bands): from 5 s (60 irreducible k-points) to 56 s (2,356 irreducible k-points) on 4 vCPUs (AMD EPYC), summing to 90 s.", "Together these used 2.9 vCPU-hours."]}}